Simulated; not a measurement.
{"formula": "Zr2RuGa8", "space_group": "P4/mmm", "property": "relaxed structure and formation energy", "method": {"name": "r²SCAN", "program": "dft", "known_error": "On alloys and other crystals with few anions or none in our tests, it missed measured formation enthalpies by 0.05 eV per atom and volumes by 1.5% on average. Its competing phases and elements may have used any of our builds. Put on one zero, their energies agreed within 0.13 meV per atom in nine of ten, but about one magnetic run in fifty ended in another state."}, "notes": ["A learned potential took the relaxation's first steps, and DFT finished it. No distortion of lower symmetry was looked for, except any that an order of spins or orbitals brings, so the crystal may be unstable against one.", "The hull is built from a list of measured and predicted phases of these elements, in the same method. Most of those were relaxed by a learned potential and then loosely by DFT, which in a few left the potential's cell as it was.", "In our tests the cohesive energies of 22 transition metals missed by 0.4 eV per atom on average, and a compound carries its elements' errors in proportion.", "The states at the Fermi level are averaged over about 0.1 eV.", "A label such as Ga1 counts that element's sites, in the structure's order.", "The formation energy is relative to ω-Zr (lower in r²SCAN than its usual form), hcp Ru and α-Ga.", "Our list of phases has no other structure of this formula, so none was compared."], "values": {"formation_energy_eV_per_atom": -0.478, "energy_above_hull_meV_per_atom": 31, "cohesive_energy_eV_per_atom": 4.15, "band_gap_eV": 0.0, "states_at_fermi_level_per_eV_per_atom": 0.39, "unenhanced_sommerfeld_coefficient_mJ_per_K2_per_mol_of_atoms": 0.91, "density_g_per_cm3": 7.5, "volume_Å3_per_atom": 16.94, "magnetic_order": "none", "dimensions_of_bonding": 3, "is_polar": false, "nearest_neighbours_Å": {"Ru–Ga": 2.48, "Ga–Ga": 2.73, "Zr–Ga": 2.9}, "neighbours": {"Zr": "12 Ga (8 at 2.90 and 4 at 2.93 Å) and 1 Ru at 3.39 Å", "Ru": "8 Ga at 2.48 Å and 2 Zr at 3.39 Å", "Ga1": "4 Zr at 2.90 Å and 8 Ga (4 at 2.91 and 4 at 2.93 Å) [cuboctahedron]", "Ga2": "8 Ga (4 at 2.89 and 4 at 2.91 Å) and 4 Zr at 2.93 Å [cuboctahedron]", "Ga3": "2 Ru at 2.48 Å (113° apart), 7 Ga (1 at 2.73, 2 at 2.89 and 4 at 2.93 Å) and 2 Zr at 2.90 Å"}, "lowest_mixture_of_other_formulas": [{"formula": "RuGa3", "space_group": "P4_2/mnm", "share_of_atoms": 0.364, "formation_energy_eV_per_atom": -0.398, "structure_is_from": "the Materials Project"}, {"formula": "ZrGa3", "space_group": "I4/mmm", "share_of_atoms": 0.364, "formation_energy_eV_per_atom": -0.521, "structure_is_from": "the Materials Project"}, {"formula": "ZrGa2", "space_group": "Imma", "share_of_atoms": 0.273, "formation_energy_eV_per_atom": -0.642, "structure_is_from": "our own calculations"}], "energy_above_that_mixture_meV_per_atom": 31}, "structure": {"cell": {"a": 4.149, "c": 10.822}, "sites": [["Zr", "2g", 0, 0, 0.3132], ["Ru", "1a", 0, 0, 0], ["Ga", "2e", 0, 0.5, 0.5], ["Ga", "2h", 0.5, 0.5, 0.3119], ["Ga", "4i", 0, 0.5, 0.1263]], "relaxed_in": "r²SCAN", "before_relaxation": {"source": "a calculated one, made by putting other elements into a structure from the Materials Project or the Crystallography Open Database and relaxing it with the learned potential PET-OMat", "space_group": "P4/mmm", "cell": {"a": 4.212, "c": 10.82}, "sites": [["Zr", "2g", 0, 0, 0.3136], ["Ru", "1a", 0, 0, 0], ["Ga", "2e", 0, 0.5, 0.5], ["Ga", "2h", 0.5, 0.5, 0.3101], ["Ga", "4i", 0, 0.5, 0.1274]]}}, "notes_on_the_results": {"notes": ["The ZrGa₂ in the mixture lies 26 meV per atom below a measured form, which is in space group Cmmm (COD 1522709).", "No lower state came from starting with parallel or opposed spins."]}, "run_times": {"relaxation_and_ground_state": ["The learned potential PET-MAD, first guess at the structure, which DFT may not use (11 atoms): 12 s on 4 vCPUs (AMD EPYC).", "r²SCAN single point, 7 runs (11 atoms): from 8 s (196 k-points, light settings) to 18 s (486 k-points) on 4 vCPUs (AMD EPYC), summing to 93 s.", "r²SCAN single point, 3 runs (22 atoms, spin-polarised, light settings): from 11 s (100 k-points) to 20 s (128 k-points) on 16 vCPUs (AMD EPYC), summing to 42 s.", "r²SCAN relaxation, 2 runs (11 atoms, 5 steps): 8 s (196 k-points) and 13 s (486 k-points) on 16 vCPUs (AMD EPYC).", "r²SCAN single point with band energies (11 atoms, 256 k-points, bands at 126 k-points): 10 s on 16 vCPUs (AMD EPYC).", "Together these used 26 vCPU-minutes."]}}